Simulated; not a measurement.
{"formula": "CeZnTl", "space_group": "P6_3/mmc", "property": "magnetic moments under pressure", "method": {"name": "r²SCAN, from cells of slightly less and more volume with the shape and atoms relaxed, at 0 K", "program": "dft", "known_error": "In our tests of r²SCAN on three strongly magnetic metals, the net moment's fall with pressure was within 12% of the measured one in two of them, but three times too small in YFe₂, and in 29 crystals whose d ln m/d ln V was 1 or more, another meta-GGA found no magnetic order in half, and typically differed by a factor of two in the rest."}, "notes": ["The values leave out spin–orbit coupling.", "The remaining notes are on the crystal's structure and ground state.", "A real form can lie above another if it is made at high pressure or temperature. DFT can also misrank two forms, as r²SCAN puts rutile above anatase, and hcp Co above bcc.", "r²SCAN leaves the 4f electron of trivalent Ce at the Fermi level, which can make an insulator a metal. A partly filled 4f shell has several states in r²SCAN, and a calculation can end in one that is up to 0.1 eV per atom above the lowest.", "r²SCAN can give a metal moments that are too large, or that the real one lacks, and can choose the wrong order."], "caution": "Some of these results are doubtful; see the notes after them.", "structure": {"cell": {"a": 4.762, "c": 7.686}, "sites": [["Ce", "2a", 0, 0, 0], ["Zn", "2c", "1/3", "2/3", 0.25], ["Tl", "2d", "1/3", "2/3", 0.75]], "relaxed_in": "r²SCAN", "starting_structure": "a calculated one from the Materials Project"}, "values": {"log_moment_slope_with_log_volume": null, "hydrostatic_bulk_modulus_GPa": null}, "ground_state": {"method": "r²SCAN", "program": "dft", "energy_above_hull_meV_per_atom": 40, "magnetic_order": "antiferromagnetic", "kind_of_order_is_decided_in_this_method": false}, "notes_on_the_results": {"notes": ["Under pressure the energy jumps in a strained cell, as it does where the electrons end in another state, so no slope is given.", "Its elastic constants didn't settle whether the structure is mechanically stable, and these results are for it with its symmetry kept.", "The remaining notes are on the crystal's structure and ground state.", "The crystal lies 40 meV per atom above another structure of this formula, one from OQMD in space group P6_3mc.", "The magnetic order is undecided, since the lowest states are too close to rank with confidence."]}, "run_times": {"this_property": ["r²SCAN relaxation in a fixed cell, 5 runs (12 atoms, 320 k-points, spin-polarised): from 2.6 min (3 steps) to 11 min (4 steps) on 16 vCPUs (AMD EPYC), summing to 22 min."]}}